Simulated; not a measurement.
{"formula": "Mn2O(PO4)", "space_group": "C2/c", "property": "relaxed structure and formation energy", "method": {"name": "r²SCAN+U (U = 1.7 eV on Mn)", "program": "dft", "known_error": "On oxides and halides with a U in our tests, it missed measured formation enthalpies by 0.03 eV per atom and volumes by 1% on average. Its competing phases and elements may have used any of our builds. Put on one zero, their energies agreed within 0.13 meV per atom in nine of ten, but about one magnetic run in fifty ended in another state."}, "notes": ["A learned potential took the relaxation's first steps, and DFT finished it. No distortion of lower symmetry was looked for, except any that an order of spins or orbitals brings, so the crystal may be unstable against one.", "The hull is built from a list of measured and predicted phases of these elements, in the same method. Most of those were relaxed by a learned potential and then loosely by DFT, which in a few left the potential's cell as it was.", "The energies of the metals with a U, and of O₂, F₂ and Cl₂, each have a shift that is fitted to measured formation enthalpies.", "A label such as Mn1 counts that element's sites, in the structure's order.", "The formation energy is relative to Mn's fitted energy, black P (measured enthalpies usually start from red P or else from white P, which lies higher) and O₂'s fitted energy.", "The relaxed crystal is itself among the listed phases, one from the Materials Project.", "Its gap is called direct or indirect in the zone of the magnetic cell, which is twice as large as the crystal's primitive cell and folds its bands.", "In our tests on oxides of divalent Mn or Ni, the gap in r²SCAN with a U was mostly too narrow, by up to 1.8 eV.", "r²SCAN+U can choose the wrong magnetic order, or give one to a crystal that really has none."], "caution": "Some of these results are doubtful; see the notes after them.", "values": {"formation_energy_eV_per_atom": -2.304, "energy_above_hull_meV_per_atom": 21, "band_gap_eV": 0.78, "gap_is_direct": false, "least_direct_gap_eV": 0.9, "density_g_per_cm3": 3.97, "volume_Å3_per_atom": 11.55, "magnetic_order": "antiferromagnetic", "kind_of_order_is_decided_in_this_method": true, "net_moment_μB_per_formula_unit": 0.0, "dimensions_of_bonding": 3, "is_polar": false, "nearest_neighbours_Å": {"P–O": 1.52, "Mn–O": 1.92}, "neighbours": {"Mn1": "6 O (2 at 1.92, 2 at 1.96 and 2 at 2.26 Å) [MnO₆ octahedron, uneven bonds, angles 81 to 99°]", "Mn2": "6 O (2 at 2.15, 2 at 2.16 and 2 at 2.20 Å) [MnO₆ octahedron, angles 73 to 107°]", "P": "4 O (2 at 1.52 and 2 at 1.55 Å)", "O1": "4 Mn (2 at 1.92 and 2 at 2.20 Å, the nearest two 134° apart)", "O2": "1 P at 1.55 Å and 2 Mn at 1.96 and 2.16 Å", "O3": "1 P at 1.52 Å and 2 Mn at 2.15 and 2.26 Å"}, "shortest_distances_of_other_pairs_Å": {"Mn–Mn": 2.76}, "lowest_mixture_of_other_formulas": [{"formula": "Mn2P2O7", "space_group": "C2/m", "share_of_atoms": 0.458, "formation_energy_eV_per_atom": -2.459}, {"formula": "Mn7O8(PO4)", "space_group": "I4_1/acd", "share_of_atoms": 0.417, "formation_energy_eV_per_atom": -2.173, "structure_is_by_analogy": true}, {"formula": "MnPO4", "space_group": "P2_1/c", "share_of_atoms": 0.125, "formation_energy_eV_per_atom": -2.34, "structure_is_by_analogy": true}], "energy_above_that_mixture_meV_per_atom": 21}, "structure": {"cell": {"a": 8.055, "b": 7.564, "c": 7.064, "beta": 120.86}, "sites": [["Mn", "4a", 0, 0, 0], ["Mn", "4c", 0.25, 0.25, 0], ["P", "4e", 0, 0.369, 0.25], ["O", "4e", 0, 0.9008, 0.25], ["O", "8f", 0.0375, 0.2461, 0.0995], ["O", "8f", 0.1798, 0.4838, 0.3771]], "relaxed_in": "r²SCAN+U (U = 1.7 eV on Mn)", "before_relaxation": {"source": "a calculated one from the Materials Project", "space_group": "C2/c", "cell": {"a": 8.174, "b": 7.663, "c": 7.153, "beta": 120.99}, "sites": [["Mn", "4a", 0, 0, 0], ["Mn", "4c", 0.25, 0.25, 0], ["P", "4e", 0, 0.3685, 0.25], ["O", "4e", 0, 0.8998, 0.25], ["O", "8f", 0.0383, 0.2457, 0.1006], ["O", "8f", 0.1793, 0.4829, 0.3766]]}}, "notes_on_the_results": {"notes": ["Through its 6 O, each Mn shares faces with 2 Mn, and corners with 4 Mn (Mn–O–Mn 117 to 134°) and 4 P. Through its 4 O, P shares corners with 8 Mn.", "Another structure of this formula, one from the Materials Project in space group P-1, lies 20 meV per atom below the crystal. That structure has a formation energy of −2.324 eV per atom and 11.2 Å³ per atom, and is listed with 32 atoms in its primitive cell. On its own mesh of k-points, that structure's gap is 0.7 eV in r²SCAN+U (a full calculation may find another magnetic order, and a gap that differs by about 1 eV).", "In rougher runs, whose k-points may differ, another magnetic order lies only 1.6 meV per Mn below the one that is given, and has a gap in r²SCAN+U that is about 0.3 eV wider.", "In its magnetic order, a distortion shifts atoms by up to 0.01 Å, which is averaged out in the structure that is given.", "Occupations of the d shells' natural orbitals, out of 1 for each spin, with U = 1.7 eV on Mn: Mn1, majority 1.00, 0.99 × 2, 0.98, 0.47 and minority 0.24, 0.12, 0.09, 0.08, 0.06; Mn2, majority 1.00 × 2, 0.99, 0.98 × 2 and minority 0.09 × 2, 0.03, 0.02 × 2.", "The electrons with a U may settle in several states, and this is the lowest that a search found in this cell."]}, "run_times": {"relaxation_and_ground_state": ["r²SCAN+U single point, 21 runs (spin-polarised): from 7 s (16 atoms, 60 k-points, light settings) to 63 s (32 atoms, 32 k-points, light settings) on 4 vCPUs, summing to 8.9 min.", "r²SCAN+U single point, 2 runs (spin-polarised): 7 s (32 atoms, 32 k-points, light settings) and 15 s (16 atoms, 200 k-points) on 16 vCPUs.", "r²SCAN+U single point (32 atoms, 100 k-points, spin-polarised): 4 s on one H100 GPU.", "r²SCAN+U search for the lowest filling of the orbitals, 2 runs (spin-polarised, light settings): 26 s (16 atoms, 18 k-points) and 26 s (32 atoms, 9 k-points) on 4 vCPUs (Intel Xeon 6975P-C).", "r²SCAN+U relaxation (16 atoms, 200 k-points, spin-polarised, 8 steps): 95 s on 4 vCPUs (Intel Xeon Platinum 8488C).", "r²SCAN+U relaxation, 2 runs (16 atoms, spin-polarised, 8 steps): 5 s (96 k-points) and 5 s (200 k-points) on one H100 GPU.", "r²SCAN+U relaxation (32 atoms, 48 k-points, spin-polarised, 9 steps): 40 s on 16 vCPUs (AMD EPYC).", "r²SCAN+U single point with band energies, 2 runs (32 atoms, 100 k-points, spin-polarised): 5 s (bands at 10 k-points) and 6 s (bands at 106 k-points) on one H100 GPU.", "Together these used 62 vCPU-minutes and 25 s of an H100."]}}